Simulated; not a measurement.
{"formula": "TiRhIn5", "space_group": "P4/mmm", "property": "relaxed structure and formation energy", "method": {"name": "r²SCAN", "program": "dft", "known_error": "On alloys and other crystals with few anions or none in our tests, it missed measured formation enthalpies by 0.05 eV per atom and volumes by 1.5% on average. Its competing phases and elements may have used any of our builds. Put on one zero, their energies agreed within 0.13 meV per atom in nine of ten, but about one magnetic run in fifty ended in another state."}, "notes": ["A learned potential took the relaxation's first steps, and DFT finished it. No distortion of lower symmetry was looked for, except any that an order of spins or orbitals brings, so the crystal may be unstable against one.", "The hull is built from a list of measured and predicted phases of these elements, in the same method. Most of those were relaxed by a learned potential and then loosely by DFT, which in a few left the potential's cell as it was.", "In our tests the cohesive energies of 22 transition metals missed by 0.4 eV per atom on average, and a compound carries its elements' errors in proportion.", "The states at the Fermi level are averaged over about 0.1 eV.", "A label such as In1 counts that element's sites, in the structure's order.", "The formation energy is relative to ω-Ti (lower in r²SCAN than its usual form), fcc Rh and tetragonal In.", "Our list of phases has no other structure of this formula, so none was compared.", "r²SCAN can give a metal moments that are too large, or that the real one lacks, and can choose the wrong order."], "values": {"formation_energy_eV_per_atom": -0.267, "energy_above_hull_meV_per_atom": 74, "cohesive_energy_eV_per_atom": 3.43, "band_gap_eV": 0.0, "states_at_fermi_level_per_eV_per_atom": 0.49, "unenhanced_sommerfeld_coefficient_mJ_per_K2_per_mol_of_atoms": 1.16, "density_g_per_cm3": 8.2, "volume_Å3_per_atom": 20.96, "magnetic_order": "antiferromagnetic", "kind_of_order_is_decided_in_this_method": true, "net_moment_μB_per_formula_unit": 0.0, "dimensions_of_bonding": 3, "is_polar": false, "nearest_neighbours_Å": {"Rh–In": 2.72, "In–In": 3.02, "Ti–In": 3.07}, "neighbours": {"Ti": "12 In (8 at 3.07 and 4 at 3.20 Å)", "Rh": "8 In at 2.72 Å [cube]", "In1": "8 In at 3.07 Å and 4 Ti at 3.20 Å [cuboctahedron]", "In2": "2 Rh at 2.72 Å (113° apart), 7 In (1 at 3.02, 2 at 3.07 and 4 at 3.20 Å) and 2 Ti at 3.07 Å"}, "shortest_distances_of_other_pairs_Å": {"Ti–Rh": 3.58}, "lowest_mixture_of_other_formulas": [{"formula": "RhIn3", "space_group": "P4_2/mnm", "share_of_atoms": 0.5, "formation_energy_eV_per_atom": -0.392, "structure_is_from": "the Materials Project"}, {"formula": "Ti2In5", "space_group": "P4/mbm", "share_of_atoms": 0.458, "formation_energy_eV_per_atom": -0.251, "structure_is_from": "the Materials Project"}, {"formula": "Ti2Rh3In2", "space_group": "R-3m", "share_of_atoms": 0.042, "formation_energy_eV_per_atom": -0.731, "structure_is_from": "Alexandria"}], "energy_above_that_mixture_meV_per_atom": 74}, "structure": {"cell": {"a": 4.524, "c": 7.167}, "sites": [["Ti", "1a", 0, 0, 0], ["Rh", "1b", 0, 0, 0.5], ["In", "1c", 0.5, 0.5, 0], ["In", "4i", 0, 0.5, 0.2891]], "relaxed_in": "r²SCAN", "before_relaxation": {"source": "a calculated one from the Alexandria database", "space_group": "P4/mmm", "cell": {"a": 4.569, "c": 7.202}, "sites": [["Ti", "1a", 0, 0, 0], ["Rh", "1b", 0, 0, 0.5], ["In", "1c", 0.5, 0.5, 0], ["In", "4i", 0, 0.5, 0.2878]]}}, "run_times": {"relaxation_and_ground_state": ["The learned potential PET-MAD, first guess at the structure, which DFT may not use (7 atoms): 13 s on 4 vCPUs (AMD EPYC).", "r²SCAN single point, 10 runs: from 4 s (7 atoms, 216 k-points, light settings) to 26 s (14 atoms, 128 k-points, spin-polarised, light settings) on 4 vCPUs (AMD EPYC), summing to 2.0 min.", "r²SCAN single point, 3 runs (14 atoms, spin-polarised): from 15 s (128 k-points, light settings) to 31 s (384 k-points) on 16 vCPUs (AMD EPYC), summing to 61 s.", "r²SCAN relaxation, 7 runs (spin-polarised): from 9 s (7 atoms, 256 k-points, 2 steps) to 33 s (14 atoms, 120 k-points, 5 steps) on 16 vCPUs, summing to 2.3 min.", "r²SCAN single point with band energies (14 atoms, 384 k-points, bands at 98 k-points, spin-polarised): 51 s on 16 vCPUs (Intel Xeon).", "Together these used 75 vCPU-minutes."]}}